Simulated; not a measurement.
{"material": "amorphous SiO₂/largely crystalline HfO₂ with an oxide layer of 75% Ti and 25% Sr", "family": "dipole layers between amorphous silica and largely crystalline hafnia", "design": {"dopant": "Ti", "codopant": "Sr", "share": 25}, "added_cations_1e14_per_cm2": {"Sr": 1.81, "Ti": 5.44}, "method": "Learned potentials made this structure. NEP89 quenched the two films, and PET-MAD relaxed them, and then, with every mass set to 25 u, melted the middle of the stack at 5000 K, held it at 3200 K for 4.5 ps, cooled it to 1400 K in 9 ps and then to 100 K, and relaxed it. r²SCAN at 500 eV (PAW, Γ point, dipole correction) then relaxed it for up to 12 steps, towards 0.12 eV/Å. Atoms tagged 0 stayed where the potentials put them, and those tagged 2 moved as one body. The undoped stacks' and crystalline oxides' values were calculated beforehand in the DFT code, with the same PAW files. A threshold shift is the vacuum step of a blank, which is the same stack with a layer of HfO₂, less this stack's.", "check_against_measurements": "This method missed its check: for six elements, differences between mean shifts were 0.32 V off, where 0.25 was allowed and predicting no change gives 0.44. That supports a large change's direction, and not its size. The other quantities are unchecked. Measured with Sr alone, in other stacks: the most negative of five caps of unknown dose (Kirsch et al., Applied Physics Letters, 2008), whose shifts were 0.25 to 0.6 V in size (Sivasubramani et al., VLSI Symposium 2007). Measured with Ti alone, in other stacks: about +0.25 V for 1 nm of its oxide (Maeng et al., Applied Physics Letters 96, 082905, 2010).", "limits": "There is no silicon channel, gate metal or fixed charge, and the layer was put at the interface by hand. The potentials have no explicit long-range electrostatics. PET-MAD's energies favour large dipoles more than r²SCAN's do, so it probably exaggerates differences between layers. The slab's free faces can set its gap. The melt's height is fixed by an assumed volume for each oxide, which the added thickness mostly repeats.", "note": "This is one small glass. Its step scatters from glass to glass by 0.6 to 1.2 V, depending on the layer, so only the mean of many is a prediction. A state's shares are as the DFT code divides it among the atoms, and another division would give other shares.", "zero_of_the_shifts": "The blank only adds HfO₂ to HfO₂, which should shift nothing, yet its vacuum step lies 0.26 ± 0.05 V from that of the stack with no layer, for an unknown cause. So the zero of these shifts is unsure by about that much, and those from the blank were mostly more negative than the measured ones.", "threshold_shift_of_all_cells_V": {"mean": -0.443, "standard_error": 0.079, "cells": 128, "mean_from_the_stack_with_no_layer": -0.178}, "r2SCAN": {"vacuum_step_hafnia_less_silica_eV": -1.885, "slab_gap_eV": 3.264, "highest_filled_state_shares": {"O": 0.94, "Si": 0.04, "Hf": 0.0, "Ti": 0.02, "Sr": 0.0}, "lowest_empty_state_shares": {"O": 0.19, "Si": 0.0, "Hf": 0.03, "Ti": 0.77, "Sr": 0.0}, "threshold_shift_V": 0.268, "largest_force_left_eV_per_angstrom": 0.952, "dopants": {"Sr": {"effective_coordination_number": 5.06, "oxygen_bond_angstrom": 2.567, "share_of_its_oxygens_on_Si": 0.5, "share_of_its_oxygens_on_Hf": 0.67}, "Ti": {"effective_coordination_number": 4.32, "oxygen_bond_angstrom": 1.863, "share_of_its_oxygens_on_Si": 0.42, "share_of_its_oxygens_on_Hf": 0.62}}, "Si_O_Si_bridges": 42, "oxygens_on_one_Si": 13, "O_O_bonds": 0}, "structure_from_the_learned_potentials": {"cell_angstrom": [10.5, 10.5, 29.0], "elements": "O O O O Si O Si O O O O O Si O O Si Si Si O Si Si O O O Si O Si O O Si O O O Si O O O O O Si Si O O Si O O O O O Si Si O O O O O O Si Si O Si O O O Si Si O O Si O O Si O O Hf Hf O O O O O O O O O Hf Hf O Hf O Hf Hf Hf Hf O O Hf O Hf O O O O O O O O Hf Hf O Hf Hf Hf O O O Hf O O O O O O Hf O Hf O O O O O O Hf Hf O O O Hf O O O O Hf Hf Ti Sr O O O O O Sr O Ti O O Ti O O Ti Ti O O O Ti O", "tags": "1011000011011110101110010000111011011111000100010111010000001110010100101121121211222112121112222122121112122222112222212112111112122121111222121111111111111111111111", "positions_angstrom": [[4.977, 7.344, 10.567], [8.443, 6.073, 7.879], [6.347, 5.565, 12.368], [6.93, 8.943, 12.354], [9.724, 2.888, 8.36], [2.887, 0.908, 8.065], [4.263, 3.494, 7.032], [10.034, 6.24, 5.869], [1.174, 9.515, 9.774], [0.61, 2.976, 14.66], [4.219, 4.968, 6.366], [9.983, 6.641, 10.256], [3.911, 3.714, 10.15], [2.426, 4.331, 10.527], [1.028, 5.921, 12.318], [7.697, 0.242, 5.89], [0.857, 2.049, 13.319], [8.454, 5.959, 6.246], [8.146, 0.759, 11.663], [2.327, 5.7, 11.394], [5.069, 5.968, 11.45], [3.634, 6.554, 8.227], [2.22, 6.694, 6.063], [10.294, 2.42, 12.114], [1.938, 1.7, 6.978], [7.77, 4.581, 5.655], [6.352, 8.117, 6.149], [4.83, 7.526, 6.005], [7.78, 5.328, 10.183], [6.878, 10.255, 11.419], [7.885, 3.34, 11.804], [3.028, 2.708, 6.276], [8.93, 8.846, 9.111], [9.091, 5.649, 9.293], [8.655, 2.882, 7.173], [9.187, 2.082, 9.688], [3.77, 9.34, 16.129], [3.694, 5.633, 12.35], [2.882, 0.51, 10.708], [8.91, 2.152, 11.308], [7.491, 9.409, 8.533], [9.236, 10.458, 5.446], [0.541, 7.594, 7.964], [2.581, 10.29, 9.299], [6.641, 9.567, 5.417], [3.904, 3.24, 8.625], [10.012, 4.357, 8.995], [6.712, 9.941, 9.838], [6.643, 8.289, 7.732], [3.701, 7.513, 9.541], [7.743, 4.95, 11.755], [3.602, 9.048, 9.042], [7.672, 0.173, 7.524], [10.051, 8.18, 12.452], [0.144, 10.117, 7.731], [0.609, 8.67, 5.562], [5.844, 3.1, 6.861], [0.024, 8.908, 8.812], [0.727, 7.261, 6.363], [7.322, 1.73, 5.338], [10.108, 6.689, 11.912], [0.683, 0.471, 13.525], [2.444, 7.006, 10.443], [1.306, 0.767, 5.806], [0.179, 10.134, 6.101], [4.08, 0.24, 15.356], [0.671, 2.4, 7.779], [8.961, 5.697, 12.508], [3.73, 6.478, 6.63], [7.495, 7.1, 5.603], [5.008, 4.893, 10.235], [7.357, 3.101, 6.244], [7.69, 8.314, 16.924], [2.326, 8.782, 19.762], [7.396, 7.079, 23.234], [1.068, 3.626, 19.609], [0.21, 7.624, 17.856], [8.544, 1.829, 23.662], [10.184, 5.263, 16.383], [8.87, 3.581, 21.849], [5.027, 1.777, 19.964], [10.323, 8.876, 20.065], [3.294, 5.326, 23.66], [0.896, 3.576, 21.656], [0.857, 8.829, 23.615], [1.164, 0.067, 19.549], [8.893, 5.138, 18.008], [8.545, 8.827, 23.662], [6.369, 3.473, 19.484], [6.145, 3.581, 21.65], [3.798, 8.921, 18.286], [3.878, 1.688, 18.187], [1.241, 7.096, 19.389], [7.396, 3.579, 23.236], [3.3, 8.833, 23.659], [6.104, 8.831, 23.604], [4.736, 8.831, 22.129], [10.236, 0.189, 18.156], [9.988, 8.83, 22.14], [3.299, 1.83, 23.658], [2.839, 7.178, 17.829], [3.616, 3.579, 21.841], [3.669, 1.642, 16.081], [2.311, 5.169, 19.263], [2.612, 0.061, 18.121], [3.62, 7.08, 21.849], [2.454, 4.415, 16.581], [4.735, 1.831, 22.129], [7.399, 0.078, 23.236], [0.855, 1.831, 23.617], [9.987, 1.83, 22.141], [2.149, 3.578, 23.239], [6.442, 0.036, 19.566], [7.43, 5.608, 16.625], [8.868, 7.082, 21.844], [6.099, 5.33, 23.606], [2.149, 7.079, 23.24], [6.146, 7.078, 21.648], [0.898, 7.082, 21.655], [4.994, 5.393, 19.864], [3.619, 0.082, 21.842], [10.288, 5.277, 19.827], [4.224, 8.019, 13.225], [2.154, 0.079, 23.241], [8.739, 10.157, 14.753], [6.655, 7.004, 19.648], [8.478, 6.926, 18.788], [10.246, 1.858, 20.043], [7.832, 0.313, 17.788], [0.852, 5.334, 23.608], [4.702, 5.858, 15.968], [8.542, 5.332, 23.659], [4.733, 5.329, 22.131], [3.962, 5.457, 17.98], [6.103, 1.832, 23.603], [5.445, 7.201, 17.976], [7.591, 8.93, 19.753], [9.15, 8.806, 18.313], [5.029, 8.874, 19.976], [8.872, 0.079, 21.85], [0.898, 0.078, 21.66], [6.147, 0.079, 21.649], [7.264, 9.95, 15.916], [9.983, 5.333, 22.135], [0.732, 3.883, 16.257], [3.9, 3.751, 14.72], [3.634, 0.106, 13.785], [5.451, 0.328, 12.025], [7.474, 5.078, 19.712], [2.434, 2.368, 12.972], [7.963, 3.241, 17.999], [2.629, 7.446, 15.122], [6.272, 8.299, 14.95], [8.971, 1.716, 18.562], [4.888, 3.523, 17.977], [0.612, 8.593, 15.018], [10.219, 9.444, 13.874], [4.395, 2.649, 11.261], [0.019, 3.157, 17.874], [3.707, 1.174, 12.106], [6.29, 6.891, 16.253], [5.19, 0.089, 17.972], [5.702, 0.347, 15.035], [7.615, 1.732, 19.884], [5.393, 9.194, 13.454], [2.33, 2.074, 19.453]]}, "structure_after_r2SCAN": {"cell_angstrom": [10.5, 10.5, 29.0], "elements": "O O O O Si O Si O O O O O Si O O Si Si Si O Si Si O O O Si O Si O O Si O O O Si O O O O O Si Si O O Si O O O O O Si Si O O O O O O Si Si O Si O O O Si Si O O Si O O Si O O Hf Hf O O O O O O O O O Hf Hf O Hf O Hf Hf Hf Hf O O Hf O Hf O O O O O O O O Hf Hf O Hf Hf Hf O O O Hf O O O O O O Hf O Hf O O O O O O Hf Hf O O O Hf O O O O Hf Hf Ti Sr O O O O O Sr O Ti O O Ti O O Ti Ti O O O Ti O", "tags": "1011000011011110101110010000111011011111000100010111010000001110010100101121121211222112121112222122121112122222112222212112111112122121111222121111111111111111111111", "positions_angstrom": [[4.931, 7.394, 10.554], [8.443, 6.073, 7.879], [6.246, 5.196, 12.401], [7.174, 8.838, 12.119], [9.724, 2.888, 8.36], [2.887, 0.908, 8.065], [4.263, 3.494, 7.032], [10.034, 6.24, 5.869], [1.147, 9.528, 9.791], [0.722, 2.654, 14.525], [4.219, 4.968, 6.366], [9.838, 6.642, 10.253], [3.938, 3.737, 10.172], [2.389, 4.173, 10.547], [0.877, 5.733, 12.2], [7.697, 0.242, 5.89], [1.057, 1.829, 13.165], [8.454, 5.959, 6.246], [8.322, 0.668, 11.603], [2.254, 5.556, 11.381], [4.939, 6.158, 11.74], [3.634, 6.554, 8.227], [2.22, 6.694, 6.063], [10.501, 2.253, 11.996], [1.938, 1.7, 6.978], [7.77, 4.581, 5.655], [6.352, 8.117, 6.149], [4.83, 7.526, 6.005], [7.726, 5.15, 10.151], [7.026, 10.259, 11.322], [8.049, 3.227, 11.862], [3.028, 2.708, 6.276], [8.925, 8.865, 9.121], [9.028, 5.599, 9.291], [8.655, 2.882, 7.173], [9.215, 2.048, 9.656], [4.127, 9.008, 15.83], [3.493, 5.525, 12.475], [2.912, 0.483, 10.652], [9.061, 2.076, 11.278], [7.491, 9.409, 8.533], [9.236, 10.458, 5.446], [0.541, 7.594, 7.964], [2.564, 10.262, 9.256], [6.641, 9.567, 5.417], [3.904, 3.24, 8.625], [10.012, 4.357, 8.995], [6.696, 10.001, 9.784], [6.643, 8.289, 7.732], [3.665, 7.459, 9.556], [7.683, 4.812, 11.733], [3.514, 8.987, 9.013], [7.672, 0.173, 7.524], [10.129, 8.056, 12.515], [0.144, 10.117, 7.731], [0.609, 8.67, 5.562], [5.844, 3.1, 6.861], [0.024, 8.908, 8.812], [0.727, 7.261, 6.363], [7.322, 1.73, 5.338], [10.027, 6.604, 11.888], [0.925, 0.239, 13.298], [2.417, 6.892, 10.462], [1.306, 0.767, 5.806], [0.179, 10.134, 6.101], [4.361, -0.094, 15.026], [0.671, 2.4, 7.779], [8.799, 5.729, 12.492], [3.73, 6.478, 6.63], [7.495, 7.1, 5.603], [4.814, 5.04, 10.417], [7.357, 3.101, 6.244], [8.344, 8.123, 16.473], [3.163, 8.452, 19.421], [8.256, 6.808, 22.795], [1.833, 3.395, 19.187], [1.199, 7.454, 17.383], [9.403, 1.559, 23.223], [11.081, 5.17, 16.036], [9.73, 3.31, 21.41], [5.877, 1.481, 19.5], [11.131, 8.603, 19.56], [4.153, 5.055, 23.22], [1.756, 3.306, 21.217], [1.717, 8.558, 23.176], [1.907, -0.245, 19.135], [9.641, 4.872, 17.527], [9.405, 8.557, 23.223], [7.183, 3.238, 19.061], [7.004, 3.311, 21.21], [4.567, 8.605, 17.938], [4.66, 1.464, 17.758], [2.059, 6.794, 19.0], [8.256, 3.309, 22.796], [4.159, 8.562, 23.219], [6.963, 8.56, 23.164], [5.595, 8.561, 21.69], [11.051, -0.022, 17.694], [10.847, 8.559, 21.701], [4.158, 1.559, 23.219], [3.672, 6.851, 17.482], [4.475, 3.309, 21.402], [4.153, 1.341, 15.752], [3.126, 4.877, 18.842], [3.5, -0.206, 17.929], [4.479, 6.809, 21.41], [3.202, 4.129, 16.05], [5.595, 1.561, 21.689], [8.259, -0.193, 22.796], [1.714, 1.56, 23.178], [10.846, 1.56, 21.702], [3.008, 3.307, 22.8], [7.288, -0.232, 19.127], [8.293, 5.341, 16.102], [9.728, 6.812, 21.405], [6.958, 5.06, 23.167], [3.008, 6.809, 22.8], [7.005, 6.807, 21.208], [1.758, 6.812, 21.216], [5.839, 5.063, 19.457], [4.478, -0.188, 21.403], [11.132, 5.079, 19.458], [4.892, 7.32, 13.006], [3.013, -0.192, 22.801], [8.853, 10.304, 14.429], [7.574, 6.818, 19.198], [9.381, 6.706, 18.235], [11.092, 1.578, 19.604], [8.611, 0.104, 17.385], [1.711, 5.063, 23.168], [5.564, 5.476, 15.644], [9.401, 5.062, 23.219], [5.592, 5.058, 21.692], [4.801, 5.153, 17.602], [6.962, 1.562, 23.163], [6.277, 6.855, 17.591], [8.493, 8.691, 19.23], [10.034, 8.555, 17.62], [5.924, 8.601, 19.539], [9.731, -0.191, 21.41], [1.757, -0.192, 21.22], [7.006, -0.192, 21.21], [7.567, 9.757, 15.714], [10.842, 5.062, 21.695], [1.467, 3.661, 15.872], [4.651, 3.733, 14.098], [3.746, -0.273, 13.536], [5.635, 0.243, 11.989], [8.321, 4.863, 19.229], [2.639, 2.174, 12.914], [8.69, 2.974, 17.571], [2.4, 7.242, 15.302], [6.746, 8.072, 14.669], [9.739, 1.472, 18.137], [5.714, 3.242, 17.55], [0.442, 8.637, 15.242], [10.299, 9.402, 13.806], [4.528, 2.608, 11.2], [0.727, 3.008, 17.482], [3.87, 1.047, 11.984], [7.047, 6.571, 15.836], [6.034, -0.249, 17.466], [5.969, -0.075, 14.625], [8.466, 1.478, 19.501], [5.773, 8.857, 13.246], [3.157, 1.967, 18.919]]}, "run_times": ["melt and quench of 2 cells with the learned potential PET-MAD, 64 runs (166 atoms): 2,059 to 6,243 s each on 4 vCPUs (AMD EPYC, Intel Xeon).", "r²SCAN relaxation, 128 runs (166 atoms): 95 to 902 s each on 16 vCPUs (AMD EPYC, Intel Xeon).", "HSE06 single point, 4 runs (166 atoms): 474 to 616 s each on 16 vCPUs (AMD EPYC)."]}